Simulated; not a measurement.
{"formula": "Ba2AuAs", "space_group": "Fm-3m", "property": "infrared spectrum", "method": {"name": "r²SCAN+rVV10, from the harmonic vibrations at Γ and the Born charges, with the response to a field in r²SCAN", "program": "dft", "known_error": "In our tests of r²SCAN on 200 measured infrared and Raman lines of 41 crystals, half of the frequencies were within 1.6% and nine in ten within 7%, soft ones worst, but no intensity was compared with a measurement."}, "notes": ["By symmetry, the optical modes are T2g, seen in Raman spectra alone; and 2T1u, seen in infrared spectra alone.", "Only a few kinds of bond are examined in naming a mode's motion, so it may also stretch others.", "The lines are at their harmonic, transverse frequencies. Stability away from Γ wasn't calculated. Intensities are areas, averaged over directions and for a mole of the formula as it's written. A relative one has the largest as 100, and is null where symmetry forbids the line. Only the main shares of the kinetic energy are given.", "The values leave out spin–orbit coupling."], "caution": "The crystal's structure or ground state is in some doubt; see the notes after the results.", "values": {"infrared_active_lines": 2, "strongest_line_cm-1": 108, "its_intensity_km_per_mol": 1191, "total_intensity_km_per_mol": 1198, "highest_polar_longitudinal_frequency_cm-1": 148, "lines": [{"frequency_cm-1": 60, "symmetry": "T1u", "relative_intensity": 0, "raman_active": false, "kinetic_energy": "Au 64%, Ba 26%"}, {"frequency_cm-1": 90, "symmetry": "T2g", "relative_intensity": null, "raman_active": true, "kinetic_energy": "Ba 100%"}, {"frequency_cm-1": 108, "symmetry": "T1u", "relative_intensity": 100, "raman_active": false, "kinetic_energy": "As 77%, Ba 23%", "motion": "stretches Ba–As"}]}, "structure": {"cell": {"a": 7.918}, "sites": [["Ba", "8c", 0.25, 0.25, 0.25], ["Au", "4a", 0, 0, 0], ["As", "4b", 0.5, 0.5, 0.5]], "relaxed_in": "r²SCAN+rVV10", "starting_structure": "a calculated one from the Open Quantum Materials Database"}, "ground_state": {"method": "r²SCAN+rVV10", "program": "dft", "energy_above_hull_meV_per_atom": 16, "magnetic_order": "none"}, "notes_on_the_results": {"notes": ["The Born charges, as means over directions and each element's atoms, are 2.75 for Ba, −0.79 for Au and −4.71 for As. A flat surface's strongest phonon polariton, at which the permittivity is −1, lies at 146 cm⁻¹.", "The remaining notes are on the crystal's structure and ground state.", "At its size, the gap in r²SCAN+rVV10 is typically 20 to 40% too narrow, by our tests, and can be under half the real one."]}, "run_times": {"this_property": ["r²SCAN+rVV10 finite-difference Γ-point phonons with their ground state (4 atoms, 6×6×6 k-mesh): 29 s on 4 vCPUs (AMD EPYC).", "r²SCAN DFPT permittivity and Born charges with their ground state (4 atoms, 6×6×6 k-mesh, 8×8×8 k-mesh for the density and further k-points of its own for the field's response): 41 s on 4 vCPUs (AMD EPYC).", "Together these used 4.7 vCPU-minutes."]}}